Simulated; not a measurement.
{"formula": "Rb3TlCu2F9", "space_group": "P-3m1", "property": "magnetic ground state among collinear orders", "method": {"name": "r²SCAN", "program": "dft", "known_error": "On oxides and halides that come out as metals without a U in our tests, it told rightly whether a magnet has a net moment or is an antiferromagnet in 25 of 44, and gave moments to 32 of 38 that have no magnetic order. Its competing phases and elements may have used any of our builds. Put on one zero, their energies agreed within 0.13 meV per atom in nine of ten, but about one magnetic run in fifty ended in another state."}, "notes": ["The moments are spins alone, and a site's is that within a sphere whose radius is about 0.4 of its atom's shortest bond.", "A label such as F1 counts that element's sites, in the structure's order.", "The values with spin–orbit coupling rest on a further run, with no atom moved and the spins started along c. All the others leave it out.", "Without a U, r²SCAN can turn an insulating oxide or halide with moments into a metal.", "r²SCAN can give a metal moments that are too large, or that the real one lacks, and can choose the wrong order."], "caution": "Some of these results are doubtful; see the notes after them.", "structure": {"cell": {"a": 5.987, "c": 7.438}, "sites": [["Rb", "1a", 0, 0, 0], ["Rb", "2d", "1/3", "2/3", 0.3234], ["Tl", "1b", 0, 0, 0.5], ["Cu", "2d", "1/3", "2/3", 0.8512], ["F", "3e", 0.5, 0, 0], ["F", "6i", 0.1794, 0.8206, 0.6904]], "relaxed_in": "r²SCAN", "starting_structure": "a calculated one from the Alexandria database"}, "values": {"magnetic_order": "antiferromagnetic", "kind_of_order_is_decided_in_this_method": true, "net_moment_μB_per_formula_unit": 0.0, "site_moments_μB": {"Cu": [0.71, -0.71], "F1": [0.07, -0.07], "F2": [0.05, -0.05]}, "with_spin_orbit": {"sizes_of_spin_moments_μB": {"Cu": 0.7}}, "without_it_on_the_same_k_points": {"sizes_of_spin_moments_μB": {"Cu": 0.71}}, "list_of_orders": [{"order": "the ground state's order (spins opposed in none of the Cu–Cu pairs at 4.10 Å and all at 6.24 Å)", "energy_meV_per_magnetic_atom": -15.9}, {"order": "parallel spins", "energy_meV_per_magnetic_atom": 0}, {"order": "spins opposed in 1/3 of the Cu–Cu pairs at 4.10 Å and 1/3 at 6.24 Å", "energy_meV_per_magnetic_atom": 30}, {"order": "spins opposed in 1/3 of the Cu–Cu pairs at 4.10 Å and 2/3 at 6.24 Å", "energy_meV_per_magnetic_atom": 36}, {"order": "spins opposed in all of the Cu–Cu pairs at 4.10 Å and all at 6.24 Å", "energy_meV_per_magnetic_atom": 90}]}, "ground_state": {"method": "r²SCAN", "program": "dft", "energy_above_hull_meV_per_atom": 55}, "notes_on_the_results": {"notes": ["By their coarse meshes of k-points, the list's energies can be several meV off.", "Spins are parallel out to 5.99 Å, and opposed in all of the Cu–Cu pairs at 6.26 Å and in none at 7.26 Å. The spins form (001) layers 2.2 to 5.2 Å apart, two up and two down. The pairs that F bridges at over 140° are Cu–F–Cu at 4.10 Å (180°), all parallel.", "This is the lowest state found from nine collinear starts. The list's distances and energies, per Cu, are from rougher runs with fewer k-points, on the structure relaxed from parallel spins. With the two compared states relaxed and with the full k-points, this state lies 22 meV per Cu below parallel spins. The list leaves out further states, from +54 up."]}}